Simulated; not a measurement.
{"material": "A stack of MoS₂, MoS₂ and WS₂, from the bottom, stacked as AbA BaB CbC", "series": ["A stack of MoS₂, MoS₂ and WS₂, from the bottom: the stacking changes"], "method": "Plane-wave PAW DFT in VASP, with static nuclei and a dipole correction, for a free-standing stack. It's relaxed in r²SCAN+rVV10 at 380 eV and 12×12 k-points, and again in each of rev-vdW-DF2, optB86b-vdW and LDA, on that method's own lattice. The layers are strained to one lattice, at which their tensions cancel, so there is no moiré. HSE06-D3(BJ) gives single points on the r²SCAN+rVV10 structures, at 350 eV and 9×9 k-points. Levels are generalised Kohn–Sham ones, on the mesh and the lines of symmetry, or for HSE06 on its mesh and at the main method's edges and valleys. Spin–orbit coupling is left out unless it's named, and starts with spin were tried in r²SCAN+rVV10. Each layer's type of structure is assumed, and it may never have been made in that form. The stacking is chosen, and keeps its threefold symmetry. It needn't be the lowest. The FFT grids are set by hand, so that compared runs share them, and VASP warns wherever one is under its accurate size.", "definitions": "A stacking's letters are its planes' sites from the bottom, with capitals for the anions and a space between layers. Two layers are parallel if the sites run the same way from the first plane of each to its second. The binding energy is against the layers alone on the same lattice, per area of one interface, and a spacing is between the facing planes of atoms. The potential's step is the electrostatic potential in the vacuum above less that below, and so is positive where the dipole points up. An electron's vacuum level is that much higher below than above. The polarisation is the dipole per area, which is ε₀ times the step. The moved electrons are those that cross the middle of a gap as the layers are put together.", "known_errors": ["Against measurements, r²SCAN+rVV10's mean absolute error, as a share of their mean, is 16% for the steps of BN's and four dichalcogenides' parallel stacks of 2 to 6 layers (chiefly Wang et al., arXiv:2108.07659, and Cao et al., arXiv:2407.20303; 14 values, mostly too low; 18% in changes between like cases, with 13 of 16 the right way; mark met); 0.3% for hexagonal layers' lattice constants, against their bulk crystals' (11 values, mostly too high; 2.2% in changes between like cases, with 53 of 53 the right way; mark met); 1.6% for the distances between layers' middles, against their bulk crystals' (13 values, mostly too high; 3.4% in changes between like cases, with 67 of 67 the right way; mark met). The marks are our own, and were set beforehand.", "r²SCAN+rVV10's steps are 10% off measured ones in bilayers and 20% in thicker stacks, for BN and dichalcogenides. It puts MoS₂'s above those of WS₂, MoSe₂ and WSe₂, where the one study of all four puts it lowest.", "The LDA has no long-range dispersion. Its binding energies in an early sample of bilayers differ from r²SCAN+rVV10's by 34% (144 cases, mostly below, and 50% at worst).", "Band edges and gaps weren't checked against measurements. These methods' gaps, HSE06's included, are usually under a free layer's quasiparticle gap."], "layers": [{"layer": "MoS₂", "structure": "trigonal prismatic (H)", "r²SCAN+rVV10": {"own_lattice_constant_A": 3.171, "strain_percent": 0.02, "size_of_its_own_step_V": 0.0}}, {"layer": "WS₂", "structure": "trigonal prismatic (H)", "r²SCAN+rVV10": {"own_lattice_constant_A": 3.173, "strain_percent": -0.04, "size_of_its_own_step_V": 0.0}}], "each_layer_against_the_one_below": ["antiparallel", "parallel"], "lattice_constant_A": {"r²SCAN+rVV10": 3.172, "rev-vdW-DF2": 3.166, "optB86b-vdW": 3.164, "LDA": 3.124}, "binding_energy_meV_per_A2": {"r²SCAN+rVV10": 22.1, "LDA": 12.76}, "spacings_from_the_bottom_A": {"r²SCAN+rVV10": [3.12, 3.113], "rev-vdW-DF2": [3.041, 3.033], "optB86b-vdW": [3.056, 3.053], "LDA": [2.923, 2.913]}, "potential's_step_mV": {"r²SCAN+rVV10": 86.7, "rev-vdW-DF2": 98.1, "optB86b-vdW": 93.2, "LDA": 123.2, "HSE06-D3(BJ)": 74.0}, "methods_agree_on_its_sign": "yes", "polarisation_pC_per_m": {"r²SCAN+rVV10": 0.768, "rev-vdW-DF2": 0.869, "optB86b-vdW": 0.825, "LDA": 1.091, "HSE06-D3(BJ)": 0.655}, "electrons_moved_up_across_each_gap_1e12_per_cm2": {"r²SCAN+rVV10": [-0.05, -2.61]}, "gap_eV": {"r²SCAN+rVV10": 1.177, "rev-vdW-DF2": 1.09, "rev-vdW-DF2 with spin–orbit coupling": 1.064, "optB86b-vdW": 1.12, "LDA": 0.983, "HSE06": 1.569}, "valence_and_conduction_edges_against_the_vacuum_above_eV": {"r²SCAN+rVV10": [-5.485, -4.307], "rev-vdW-DF2": [-5.491, -4.401], "rev-vdW-DF2 with spin–orbit coupling": [-5.487, -4.423], "optB86b-vdW": [-5.466, -4.346], "LDA": [-5.377, -4.393], "HSE06": [-5.722, -4.153]}, "their_places": {"r²SCAN+rVV10": ["Γ, with 15%, 54% and 31% on the layers from the bottom", "K, with 0%, 100% and 0% on the layers from the bottom"], "rev-vdW-DF2 with spin–orbit coupling": ["Γ, with 16%, 56% and 27% on the layers from the bottom", "0.53 of the way from Γ to K, with 30%, 53% and 17% on the layers from the bottom"], "HSE06": ["Γ, with 13%, 52% and 35% on the layers from the bottom", "K, with 0%, 100% and 0% on the layers from the bottom"]}, "r²SCAN+rVV10_structure": {"cell_A": [[2.747, -1.586, 0.0], [2.747, 1.586, 0.0], [0.0, 0.0, 30.0]], "fractional_positions": {"S": "0.0000 0.0000 0.2400; 0.0000 0.0000 0.3439; 0.3333 0.3333 0.4479; 0.3333 0.3333 0.5518; 0.6667 0.6667 0.6556; 0.6667 0.6667 0.7599", "Mo": "0.3333 0.3333 0.2919; 0.0000 0.0000 0.4999", "W": "0.3333 0.3333 0.7077"}}, "run_times": ["r²SCAN+rVV10 relaxation in VASP, 8 runs (3 atoms): 49 to 117 s each on 8 vCPUs (AMD EPYC, Intel Xeon).", "r²SCAN+rVV10 relaxation in VASP, 5 runs (3 to 9 atoms): 91 to 652 s each on 16 vCPUs (AMD EPYC).", "r²SCAN+rVV10 single point and bands in VASP (9 atoms): 426 s on 16 vCPUs (Intel Xeon).", "rev-vdW-DF2 relaxation in VASP, 11 runs (3 to 9 atoms): 27 to 261 s each on 8 vCPUs (AMD EPYC, Intel Xeon).", "rev-vdW-DF2 single point and bands in VASP (9 atoms): 234 s on 16 vCPUs (AMD EPYC).", "rev-vdW-DF2 single point and bands with spin–orbit coupling in VASP (9 atoms): 598 s on 32 vCPUs (AMD EPYC).", "optB86b-vdW relaxation in VASP, 11 runs (3 to 9 atoms): 33 to 199 s each on 8 vCPUs (AMD EPYC, Intel Xeon).", "optB86b-vdW single point and bands in VASP (9 atoms): 202 s on 16 vCPUs (AMD EPYC).", "LDA relaxation in VASP, 11 runs (3 to 9 atoms): 14 to 332 s each on 8 vCPUs (AMD EPYC, Intel Xeon).", "LDA single point and bands in VASP (9 atoms): 158 s on 16 vCPUs (AMD EPYC).", "r²SCAN+rVV10 single points with spin in VASP (9 atoms): 423 s on 16 vCPUs (AMD EPYC).", "r²SCAN+rVV10 single points of the layers, together and alone, in VASP (9 atoms): 316 s on 16 vCPUs (AMD EPYC).", "HSE06-D3(BJ) single point in VASP (9 atoms): 3,634 s on 32 vCPUs (AMD EPYC)."]}